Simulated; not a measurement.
{"material": "amorphous Zn₇₆Mg₂₄ oxide", "nominal_atomic_percent": {"Mg": 12.0, "O": 50.0, "Zn": 38.0}, "how_its_cells_were_made": "The learned potential PET-MAD-S 1.6 cooled 6 melts of about 100 atoms (starting temperature 2200 to 2700 K) at 49 to 58 K/ps, with its pressure corrected to DFT's, to 45% of their starting temperature, and then to 300 K in a few ps. VASP, in r²SCAN+rVV10 without spin, then relaxed each glass's atoms and volume at 0 K. Springs kept the hot anions from pairing. So fast a quench leaves more disorder than a real glass has, and the composition may really crystallise or unmix.", "cell": "Number 4 of 6. One cell's values scatter about the glass's.", "atoms_in_the_cell": {"Mg": 12, "O": 50, "Zn": 38}, "structure": {"method": "A learned potential's quench, last relaxed in r²SCAN+rVV10 by our DFT code.", "cubic_cell_side_angstrom": 10.673, "positions_angstrom": {"Mg": [[10.5, 0.57, 9.61], [3.41, 5.21, 2.32], [8.93, 6.31, 0.46], [6.9, 8.7, 9.76], [9.11, 2.48, 4.1], [0.35, 4.33, 2.27], [8.83, 8.91, 7.58], [2.77, 0.01, 10.64], [4.08, 4.88, 5.68], [5.15, 2.72, 1.3], [8.18, 0.39, 1.6], [2.02, 10.46, 7.85]], "O": [[0.2, 3.99, 8.2], [4.37, 1.44, 10.64], [9.61, 9.23, 5.8], [1.93, 0.75, 1.66], [5.33, 1.16, 2.56], [5.07, 3.25, 5.97], [4.04, 6.61, 1.03], [8.84, 1.73, 5.99], [9.75, 8.31, 2.64], [5.73, 5.38, 9.33], [7.07, 10.43, 0.13], [7.33, 10.14, 8.04], [3.37, 3.32, 1.81], [6.46, 2.24, 8.39], [8.06, 4.48, 7.31], [6.27, 4.3, 1.49], [0.57, 3.19, 0.75], [9.32, 5.31, 2.14], [2.72, 6.53, 8.74], [7.82, 4.03, 4.34], [4.0, 9.37, 0.85], [10.52, 0.57, 3.73], [9.22, 1.93, 9.09], [1.63, 5.6, 2.9], [7.86, 7.42, 8.39], [7.27, 7.42, 0.65], [2.26, 4.67, 6.23], [10.43, 7.35, 10.55], [2.03, 8.55, 3.31], [1.12, 1.32, 6.68], [3.88, 0.55, 7.6], [7.15, 6.76, 3.81], [4.88, 6.59, 6.45], [4.57, 5.48, 3.88], [5.1, 8.37, 8.71], [7.58, 9.92, 3.06], [8.5, 4.61, 10.22], [1.64, 1.22, 9.47], [2.2, 8.83, 6.42], [10.49, 6.43, 4.85], [0.01, 6.96, 7.65], [2.27, 9.19, 9.42], [3.17, 3.39, 9.03], [5.83, 0.18, 5.75], [0.28, 3.29, 4.01], [9.93, 0.03, 0.72], [8.75, 2.17, 2.15], [10.43, 9.87, 8.26], [4.7, 8.82, 3.94], [2.96, 0.85, 4.54]], "Zn": [[6.86, 3.76, 5.98], [1.12, 4.93, 4.77], [0.43, 7.93, 5.97], [0.58, 7.18, 3.1], [1.35, 5.51, 7.71], [5.35, 10.67, 0.94], [7.2, 1.06, 6.75], [5.87, 6.04, 0.56], [0.04, 1.57, 1.76], [3.75, 8.16, 2.31], [1.68, 2.64, 8.0], [6.34, 4.88, 3.37], [5.43, 7.18, 4.64], [4.55, 1.97, 8.77], [10.17, 0.29, 6.54], [1.21, 1.77, 4.8], [3.88, 5.1, 9.12], [3.07, 9.49, 4.82], [8.85, 5.78, 4.05], [0.73, 8.11, 9.08], [9.42, 2.98, 7.37], [1.21, 10.15, 2.88], [3.48, 7.7, 7.36], [9.08, 5.97, 7.92], [4.31, 1.5, 5.87], [9.27, 9.68, 4.01], [7.57, 0.96, 9.39], [2.41, 2.69, 0.14], [7.62, 8.05, 2.46], [10.18, 8.88, 0.85], [5.89, 10.45, 3.86], [3.35, 1.57, 2.77], [5.36, 9.95, 7.55], [7.09, 3.99, 9.01], [8.18, 3.84, 1.44], [3.62, 7.94, 10.15], [6.12, 6.75, 7.93], [10.09, 3.53, 9.96]]}}, "density": {"method": "The volume that VASP's r²SCAN+rVV10 gave after the learned potential's quench.", "known_error": "It was 4% from the measured density (root mean square) in 45 oxide glasses and dense films.", "g_per_cm3": 4.88}, "thermal_conductivity": {"method": "Calculated by the harmonic theory of Allen and Feldman, in r²SCAN+rVV10 without spin, by our plane-wave PAW DFT code. That relaxed the cell's atoms again at its volume, to 0.003 eV/Å, and found its force constants by perturbation theory, at 500 eV and Γ. They were interpolated to 4×4×4 wavevectors, with the long-ranged forces of the Born charges. A mode's diffusivity sums its couplings to the others by the heat flux, and we gave that sum's delta function a Gaussian's standard deviation of 1 meV, which is four spacings of the lower half of the modes. The modes have Bose–Einstein statistics, and the structure is frozen at every temperature. Anharmonicity, the long free paths of sound waves, any electrons' heat and a film's interfaces are left out.", "known_error": "It usually reads low, and it failed its check on films. For about 55 bulk oxide glasses at room temperature, it gave a median 0.8 of the measured value, and 0.65 to 1.1 for eight in ten. About a quarter of those were measured as diffusivities, which we multiplied by our own heat capacities. For 19 oxide and nitride films the median was 0.8 too, but that range was 0.5 to 1.6, and it predicted the changes between one laboratory's films no better than assuming none. In–Zn and In–Ga–Zn oxides read 0.45 to 0.75, and no oxide of Hf or Zr could be checked. Other temperatures are nearly unchecked, and the cold values can be much lower still, as Si₃N₄'s was at 100 K.", "cautions": ["Some of these results are doubtful; see the notes after them."], "at_300_k_w_per_m_k": 0.814, "along_x_y_and_z_at_300_k_w_per_m_k": [0.861, 0.815, 0.766], "by_temperature_w_per_m_k": {"100 K": 0.478, "150 K": 0.615, "200 K": 0.707, "250 K": 0.771, "300 K": 0.814, "400 K": 0.866, "500 K": 0.894, "600 K": 0.91}, "notes_on_the_results": {"cautions": ["In this cell, the Bragg reflections are near or over our limit for a glass, so there may be some crystalline order."]}}, "dielectric_response": {"method": "Perturbation theory in r²SCAN+rVV10 by our DFT code, on a shifted 2×2×2 mesh, with the ions' part from the harmonic modes at Γ. One soft mode can dominate that part in a cell.", "known_error": "These weren't themselves checked against measurements. In 356 oxide cells both constants were a median 2% above those of a method in VASP, whose static constant erred by about 25% against measured oxides. That one was 1.6 to 1.8 times too high for five of nine films with much La or Zr, and only 0.4 to 0.6 of the four highest measured constants, those of Nb₂O₅, SrTa₂O₆, LaLuO₃ and a bismuth borate.", "electronic_dielectric_constant": 3.86, "static_dielectric_constant": 11.1, "mean_born_charges_e": {"Mg": 1.96, "O": -2.0, "Zn": 2.02}}, "run_times": ["r²SCAN+rVV10 relaxation, perturbation theory with a field and Allen–Feldman sums in our DFT code (100 atoms): 545 s on 16 vCPUs (AMD EPYC)."]}